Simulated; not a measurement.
{"formula": "C7H5FO2", "space_group": "P2_1/c", "property": "refractive index and optical absorption", "method": {"name": "r²SCAN+rVV10 by independent particles, moved to HSE06's gap, without excitons, local fields, phonons or spin–orbit coupling", "program": "dft", "known_error": "In our tests on three crystals of molecules or rare-gas atoms the refractive index was 6 to 9% too high, partly because their relaxed cells are denser than the measured ones."}, "notes": ["Local fields, which are strong in a molecule or a molecular ion, would lower the index most along its bonds, and can halve the birefringence, though they hardly changed a carbonate's.", "The onsets rest on HSE06's gap, which is too narrow in such crystals, and leave out excitons, which lower a real edge and so take back much of that error, or reverse it. In our two tests, that gap lay 0.3 and 0.4 eV above the measured edge of absorption.", "Coordinates of k are in the reciprocal axes of the conventional cell.", "The remaining notes are on the crystal's structure and ground state.", "In a crystal of molecules, the gap in r²SCAN+rVV10 was typically 35 to 45% narrower than by G₀W₀ in our tests."], "values": {"refractive_index_at_long_wavelengths": 1.74, "electronic_permittivity": 3.04, "refractive_index_at_589_nm": 1.79, "refractive_index_at_589_nm_by_polarisation": {"along a": 1.57, "along b": 1.86, "along c": 1.92}, "birefringence_at_long_wavelengths": 0.311, "birefringence_at_589_nm": 0.349, "abbe_number": 20, "onset_of_direct_absorption_at_1_per_μm_eV": 4.49, "onset_above_band_gap_eV": 0.12, "onset_of_direct_absorption_at_10_per_μm_eV": 4.51, "direct_absorption_at_589_nm_per_μm": 0, "efficiency_of_an_ideal_solar_cell_0.5_μm_thick_by_direct_absorption_percent": 0.0}, "structure": {"cell": {"a": 3.625, "b": 6.093, "c": 26.674, "beta": 91.73}, "sites": [["C", "4e", 0.0946, 0.1715, 0.1292], ["C", "4e", 0.1655, 0.0336, 0.0893], ["C", "4e", 0.182, 0.0973, 0.177], ["C", "4e", 0.323, 0.6727, 0.5979], ["C", "4e", 0.3387, 0.606, 0.687], ["C", "4e", 0.403, 0.682, 0.0555], ["C", "4e", 0.4101, 0.7414, 0.6468], ["H", "4e", 0.0292, 0.6687, 0.8769], ["H", "4e", 0.1004, 0.0855, 0.0513], ["H", "4e", 0.3467, 0.6441, 0.9841], ["H", "4e", 0.402, 0.655, 0.7253], ["H", "4e", 0.4659, 0.0987, 0.347], ["O", "4e", 0.2783, 0.7511, 0.0116], ["O", "4e", 0.4241, 0.0082, 0.4388], ["F", "4e", 0.1089, 0.2298, 0.2161]], "relaxed_in": "r²SCAN+rVV10", "starting_structure": "a measured one from the Crystallography Open Database"}, "ground_state": {"method": "r²SCAN+rVV10", "program": "dft", "energy_above_hull_meV_per_atom": 224, "magnetic_order": "none"}, "notes_on_the_results": {"notes": ["Every transition is moved up by 0.76 eV, which makes the least direct gap 4.49 eV, as in HSE06. The band gap in HSE06 is 4.37 eV, and without phonons nothing is absorbed between the two.", "The transition across r²SCAN+rVV10's least direct gap, at a point near k = (0, 0.42, 0), is allowed: its Kane energy 2|p|²/m is 1.69 eV, as a mean over polarisations. Several states lie at each end, and the Kane energy is summed over those at one end.", "Some polarisation reaches 1 per μm at 4.49 eV, and at 4.71 eV all of them do, a spread of 0.23 eV. The first polarisation lies at 39° from a and the last at 44° from a, 83° apart.", "Up to 11 eV, the mean ε₂, smoothed by 0.1 eV, has peaks of 4.1 at 5.2 eV, 4.3 at 6.1 eV, 1.3 at 7.9 eV and 1.1 at 9.4 eV."]}, "run_times": {"this_property": ["HSE06 single point with band energies (60 atoms, 15 k-points, bands at 9 k-points): 41 s on 16 vCPUs (Intel Xeon).", "r²SCAN+rVV10 single point with independent-particle optics (60 atoms, 32 k-points, 248 bands, k·p interpolation between the k-points): 36 s on 16 vCPUs (AMD EPYC).", "r²SCAN+rVV10 single point with independent-particle optics (60 atoms, 32 k-points, 1 k-point for the optics, 90 empty bands): 26 s on 16 vCPUs (AMD EPYC).", "Together these used 27 vCPU-minutes."]}}